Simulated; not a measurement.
{"subject": "A step of wet etching: the B–O bond of B(OH)₂–OSi(OH)₃, attacked in water by water, helped by H₂PO₄⁻, with 3 further water molecules", "context": "The cluster is a free molecule that stands for one site of borosilicate glass, with no lattice to hold it. The etchant is met in phosphate buffers. Clusters and etchants are crossed systematically, so this needn't be a workable etch, and one step's rate isn't a film's etch rate.", "cluster_smiles": "O[Si](O)(O)[O:2][B:1](O)O", "etchant_smiles": "[OH2:3].[O-]P(O)(O)=O", "numbered_atoms": "1 is the centre, 2 leaves it, and 3 or an atom like it attacks. Protons on N, O, S and halogens are free to move, so the names are of the starting forms.", "total_charge": -1, "method": {"search": "A learned potential (OrbMol-v2), with a correction for the solvent that we fitted to DFT, searched at random for the complexes, intermediates and saddles, with protons passing directly or by way of the other molecules. It kept only paths on which the named etchant breaks the named bond, though a water may bind the centre too, and which leave the cluster's other bonds whole. So an attack by another of the molecules, on another bond or on a capping group may be faster. Most of that search ran on a quicker network that we taught to copy the potential, which then refined the lowest. All structures are closed shells, so no path by way of radicals, or of the solid's own electrons and holes, was searched.", "structures_and_vibrations": "B3LYP-D4 in PySCF, in a C-PCM continuum of water with SMD's radii (but at least 2 Å for metals), then converged the lowest candidates, followed each saddle downhill to both its ends by relaxations in short steps, and gave the vibrations, by differences of its forces. Its basis is def2-SVP on H to F, and def2-TZVP on heavier atoms without the main groups' f functions, with diffuse functions on N, chalcogens and halogens. Every structure, vibration and energy here is from DFT or beyond. ", "energies": "Final energies are single points by PySCF, in the def2-TZVPD basis with density fitting, in SMD's continuum of water at 25 °C, with SMD18's radii for Br and I and at least 2 Å for each metal. Elements past Kr have def2's scalar-relativistic core potentials, and there is no other relativity, no spin–orbit coupling and no counterpoise correction. The second continuum is C-PCM, with 1.2 times the van der Waals radii (1.32 Å for H, and at least 2.4 Å for metals) and no surface tensions. The values in a vacuum are on the same structures. There most ions with two or more negative charges don't bind their last electrons, which only the basis holds in. CCSD(T) is a composite estimate of its basis limit in a vacuum, with ωB97M-V's solvation energy added: Hartree–Fock in quadruple zeta, MP2's correlation extrapolated from triple and quadruple zeta (both by PySCF), and Psi4's DLPNO-CCSD(T) less its local MP2 in triple zeta, with its normal cut-offs, but for a tight one on pairs and looser ones on triples. The bases are jun-cc-pV(n+d)Z for H, B to F and Al to Cl, cc-pwCVnZ for the d block, and aug-cc-pwCVnZ less its highest diffuse shell for the heavier p block, with core potentials from Cu on. The d block's outer cores and the heavier p block's d shells are correlated, and other cores are frozen. On 14 small reactions of ours, the local approximation was 0.014 eV (0.6% of their mean size) from canonical CCSD(T) on average, and at most 0.04 eV (3%), and bound every complex a little too weakly.", "charges_and_bond_orders": "Charges, Wiberg's bond orders (both in intrinsic atomic orbitals) and frontier levels are ωB97M-V's in SMD. Atoms are numbered by their lines in that point's own structure, and angles are in degrees.", "free_energies": "A free energy adds to each method's energy the zero-point and thermal terms of a rigid rotor and harmonic oscillator, with Grimme's free-rotor entropy for soft modes, at 1 mol/L. Each state is the lowest arrangement that was found for it, with no symmetry number or entropy of conformers, so values are for one bond. Changes of conformer and of hydrogen bonds, the moves of protons away from an intermediate's centre or within the reactants' and products' complexes, and a metal's uptake of water are all taken to be fast.", "barriers_and_rates": "The barrier is the largest rise in free energy along the path, from the separate reactants, their complex, or any intermediate that is reached before that rise's top. B3LYP-D4, with estimated thermal terms, judges which minima off the path are so reached. But where such a minimum seemed deep enough to raise the barrier, and its way in lay within about 30 kJ/mol of that top, ωB97M-V at 25 °C settles it for all methods. Every method's barrier is along the path that is lowest by ωB97M-V, which needn't be its own lowest. Rates are Eyring's, with no tunnelling or recrossing. The continuum is that of pure water at 25 °C at every temperature, which is a rough stand-in for a hot or concentrated bath, and its own entropy is counted in the energy. Bringing molecules together costs a gas's entropy here, so a barrier from the separate reactants probably grows too fast with temperature, by roughly 15 kJ/mol in 100 K, and these rates give no reliable activation energy."}, "known_errors": "These calculations missed their check against measurements, in every method. On 31 measured rates of molecules in water, ωB97M-V's barriers are 13 kJ/mol (17%) off on average, which is over a hundredfold in rate. It orders 49 of 53 clearly different pairs of molecules' rates rightly, but its differences are about as far off as the measured ones are large. Against 19 etch rates of Si, Ge and their compounds, each taken as one site's barrier, it's 27 kJ/mol (30%) off, and orders only 16 of 21 clear pairs rightly, so it doesn't predict selectivities. Its 22 activation energies are 30 kJ/mol (51%) too low on average. No molecule tested an oxidation, fluoride's attack on Si, or any bond of Si or Ge but Si–O, and nothing tested HfO₂, ZrO₂, a low-k film or any III–V compound but AlN. For four reactions of fluoroborates, ωB97M-V's barriers are 16 kJ/mol (17%) off on average. Water's own path also runs in such a bath, so a barrier above water's doesn't mean that this etchant slows the step. In our own tests, three new searches in place of the one, with an earlier and less thorough way of following them up, moved 102 barriers by 4 kJ/mol (6%) on average, 13 of them by over 10, and by at most 26. Converging and vibrating the structures again in a triple-zeta basis on every atom moved 21 smaller cases' barriers by 1.2 kJ/mol (1.4%) on average, and by at most 4. The forces leave out the grid's response. Adding it, on a finer grid, moved 34 structures' free energies by 0.3 kJ/mol on average (0.4% of a typical barrier), and by at most 3.", "separate_reactants": {"about": "The zero of every level is the cluster alone at 1 mol/L, and the etchant together with its waters at 1 mol/L, each in the continuum.", "cluster": {"centre": "B2", "centre's_charge": 0.99, "centre's_neighbours": [{"atoms": "B2–O4", "group": "O(Si), which leaves", "length_ang": 1.375, "bond_order": 0.94, "charge": -0.89, "hydrogen_bonds_accepted": 0}, {"atoms": "B2–O1", "group": "OH", "length_ang": 1.367, "bond_order": 1.01, "charge": -0.75, "hydrogen_bonds_accepted": 0, "angle_from_the_leaving_atom": 121}, {"atoms": "B2–O3", "group": "OH", "length_ang": 1.369, "bond_order": 1.0, "charge": -0.75, "hydrogen_bonds_accepted": 0, "angle_from_the_leaving_atom": 119}], "highest_filled_eV": -11.565, "lowest_empty_eV": 0.49}, "etchant_with_its_waters": {"molecules": "H₂PO₄⁻ + 4 H₂O", "highest_filled_eV": -10.223}}, "mechanism": "associative: the centre takes a new group, and the bond breaks afterwards", "lowest_path_found": [{"point": "the reactants' complex", "molecules": "BSiH₅O₆ + H₂PO₄⁻ + 4 H₂O", "free_energy_at_25_C_kJ_per_mol": {"ωB97M-V": 6.6, "PBE0-D3(BJ)": -0.5, "r²SCAN-D4": -0.8, "LC-ωPBE-D3(BJ)": 6.6, "ωB97M-V in C-PCM": 3.0}, "energy_without_thermal_terms_by_ωB97M-V_kJ_per_mol": -61.3, "centre": "B6", "centre's_charge": 0.94, "centre's_neighbours": [{"atoms": "B6–O5", "group": "O(Si), which leaves", "length_ang": 1.385, "bond_order": 0.92, "charge": -0.86, "hydrogen_bonds_accepted": 1}, {"atoms": "B6–O7", "group": "OH", "length_ang": 1.379, "bond_order": 0.98, "charge": -0.71, "hydrogen_bonds_accepted": 1, "angle_from_the_leaving_atom": 118}, {"atoms": "B6–O8", "group": "OH", "length_ang": 1.354, "bond_order": 1.07, "charge": -0.75, "hydrogen_bonds_accepted": 0, "angle_from_the_leaving_atom": 121}]}, {"point": "saddle 1", "what": "Between the two ends of its descents, B6–O9 forms.", "unstable_mode_per_cm": "241i", "that_mode_mostly_changes": ["B6–O9"], "free_energy_at_25_C_kJ_per_mol": {"ωB97M-V": 24.9, "PBE0-D3(BJ)": 21.7, "r²SCAN-D4": 18.2, "LC-ωPBE-D3(BJ)": 25.1, "ωB97M-V in C-PCM": 21.4}, "energy_without_thermal_terms_by_ωB97M-V_kJ_per_mol": -39.2, "centre": "B6", "centre's_charge": 0.93, "centre's_neighbours": [{"atoms": "B6–O5", "group": "O(Si), which leaves", "length_ang": 1.391, "bond_order": 0.91, "charge": -0.88, "hydrogen_bonds_accepted": 0}, {"atoms": "B6–O7", "group": "OH", "length_ang": 1.415, "bond_order": 0.87, "charge": -0.73, "hydrogen_bonds_accepted": 1, "angle_from_the_leaving_atom": 117}, {"atoms": "B6–O8", "group": "OH", "length_ang": 1.395, "bond_order": 0.94, "charge": -0.77, "hydrogen_bonds_accepted": 0, "angle_from_the_leaving_atom": 119}, {"atoms": "B6–O9", "group": "OH₂", "length_ang": 1.969, "bond_order": 0.29, "charge": -0.69, "hydrogen_bonds_accepted": 0, "angle_from_the_leaving_atom": 99}]}, {"point": "intermediate 1", "what": "an adduct", "molecules": "BSiH₇O₇ + H₂PO₄⁻ + 3 H₂O", "free_energy_at_25_C_kJ_per_mol": {"ωB97M-V": 15.1, "PBE0-D3(BJ)": 8.8, "r²SCAN-D4": 7.9, "LC-ωPBE-D3(BJ)": 9.5, "ωB97M-V in C-PCM": 13.3}, "energy_without_thermal_terms_by_ωB97M-V_kJ_per_mol": -49.8, "centre": "B6", "centre's_charge": 0.9, "centre's_neighbours": [{"atoms": "B6–O5", "group": "O(Si), which leaves", "length_ang": 1.447, "bond_order": 0.81, "charge": -0.92, "hydrogen_bonds_accepted": 0}, {"atoms": "B6–O7", "group": "OH", "length_ang": 1.465, "bond_order": 0.78, "charge": -0.76, "hydrogen_bonds_accepted": 1, "angle_from_the_leaving_atom": 113}, {"atoms": "B6–O8", "group": "OH", "length_ang": 1.435, "bond_order": 0.86, "charge": -0.8, "hydrogen_bonds_accepted": 0, "angle_from_the_leaving_atom": 114}, {"atoms": "B6–O9", "group": "OH₂", "length_ang": 1.583, "bond_order": 0.56, "charge": -0.63, "hydrogen_bonds_accepted": 0, "angle_from_the_leaving_atom": 105}]}, {"point": "saddle 2", "what": "Between the two ends of its descents, H26 moves from O7 to O13.", "unstable_mode_per_cm": "667i", "that_mode_mostly_changes": ["O7–H26", "O13–H26"], "free_energy_at_25_C_kJ_per_mol": {"ωB97M-V": 17.5, "PBE0-D3(BJ)": 7.6, "r²SCAN-D4": 4.3, "LC-ωPBE-D3(BJ)": 9.2, "ωB97M-V in C-PCM": 12.1}, "energy_without_thermal_terms_by_ωB97M-V_kJ_per_mol": -37.6, "centre": "B6", "centre's_charge": 0.89, "centre's_neighbours": [{"atoms": "B6–O5", "group": "O(Si), which leaves", "length_ang": 1.454, "bond_order": 0.81, "charge": -0.9, "hydrogen_bonds_accepted": 0}, {"atoms": "B6–O7", "group": "OH", "length_ang": 1.529, "bond_order": 0.66, "charge": -0.69, "hydrogen_bonds_accepted": 1, "angle_from_the_leaving_atom": 110}, {"atoms": "B6–O8", "group": "OH", "length_ang": 1.442, "bond_order": 0.86, "charge": -0.8, "hydrogen_bonds_accepted": 0, "angle_from_the_leaving_atom": 108}, {"atoms": "B6–O9", "group": "OH", "length_ang": 1.495, "bond_order": 0.71, "charge": -0.72, "hydrogen_bonds_accepted": 2, "angle_from_the_leaving_atom": 112}], "other_changing_bonds": [{"atoms": "O7–H26", "length_ang": 1.226, "bond_order": 0.39}, {"atoms": "O13–H26", "length_ang": 1.186, "bond_order": 0.44}]}, {"point": "intermediate 2", "what": "an adduct", "molecules": "BSiH₆O₇⁻ + H₃PO₄ + 3 H₂O", "free_energy_at_25_C_kJ_per_mol": {"ωB97M-V": 16.3, "PBE0-D3(BJ)": 8.0, "r²SCAN-D4": 5.9, "LC-ωPBE-D3(BJ)": 8.7, "ωB97M-V in C-PCM": 10.9}, "energy_without_thermal_terms_by_ωB97M-V_kJ_per_mol": -39.7, "centre": "B6", "centre's_charge": 0.88, "centre's_neighbours": [{"atoms": "B6–O5", "group": "O(Si), which leaves", "length_ang": 1.456, "bond_order": 0.8, "charge": -0.9, "hydrogen_bonds_accepted": 0}, {"atoms": "B6–O7", "group": "OH", "length_ang": 1.492, "bond_order": 0.72, "charge": -0.74, "hydrogen_bonds_accepted": 1, "angle_from_the_leaving_atom": 112}, {"atoms": "B6–O8", "group": "OH", "length_ang": 1.452, "bond_order": 0.84, "charge": -0.81, "hydrogen_bonds_accepted": 0, "angle_from_the_leaving_atom": 107}, {"atoms": "B6–O9", "group": "OH", "length_ang": 1.51, "bond_order": 0.68, "charge": -0.71, "hydrogen_bonds_accepted": 2, "angle_from_the_leaving_atom": 112}]}, {"point": "saddle 3", "what": "Between the two ends of its descents, B6–O5 breaks and H23 moves from O14 to O5.", "unstable_mode_per_cm": "788i", "that_mode_mostly_changes": ["O5–H23", "O14–H23"], "free_energy_at_25_C_kJ_per_mol": {"ωB97M-V": 32.1, "PBE0-D3(BJ)": 23.6, "r²SCAN-D4": 18.5, "LC-ωPBE-D3(BJ)": 26.5, "ωB97M-V in C-PCM": 26.2}, "energy_without_thermal_terms_by_ωB97M-V_kJ_per_mol": -25.4, "centre": "B6", "centre's_charge": 0.89, "centre's_neighbours": [{"atoms": "B6–O5", "group": "O(Si), which leaves", "length_ang": 1.606, "bond_order": 0.56, "charge": -0.85, "hydrogen_bonds_accepted": 1}, {"atoms": "B6–O7", "group": "OH", "length_ang": 1.426, "bond_order": 0.89, "charge": -0.81, "hydrogen_bonds_accepted": 0, "angle_from_the_leaving_atom": 108}, {"atoms": "B6–O8", "group": "OH", "length_ang": 1.472, "bond_order": 0.76, "charge": -0.75, "hydrogen_bonds_accepted": 1, "angle_from_the_leaving_atom": 106}, {"atoms": "B6–O9", "group": "OH", "length_ang": 1.45, "bond_order": 0.83, "charge": -0.77, "hydrogen_bonds_accepted": 1, "angle_from_the_leaving_atom": 107}], "other_changing_bonds": [{"atoms": "O5–H23", "length_ang": 1.212, "bond_order": 0.4}, {"atoms": "O14–H23", "length_ang": 1.206, "bond_order": 0.42}]}, {"point": "the products' complex", "molecules": "SiH₄O₄ + H₂PO₄⁻ + BH₃O₃ + 3 H₂O", "free_energy_at_25_C_kJ_per_mol": {"ωB97M-V": 0.0, "PBE0-D3(BJ)": -10.4, "r²SCAN-D4": -9.6, "LC-ωPBE-D3(BJ)": -1.8, "ωB97M-V in C-PCM": -0.9}, "energy_without_thermal_terms_by_ωB97M-V_kJ_per_mol": -62.5, "centre": "B6", "centre's_charge": 0.96, "centre's_neighbours": [{"atoms": "B6–O5", "group": "OH(Si), which leaves", "length_ang": 5.071, "bond_order": 0, "charge": -0.94, "hydrogen_bonds_accepted": 0}, {"atoms": "B6–O7", "group": "OH", "length_ang": 1.373, "bond_order": 0.98, "charge": -0.75, "hydrogen_bonds_accepted": 1}, {"atoms": "B6–O8", "group": "OH", "length_ang": 1.366, "bond_order": 1.03, "charge": -0.77, "hydrogen_bonds_accepted": 0}, {"atoms": "B6–O9", "group": "OH", "length_ang": 1.378, "bond_order": 0.98, "charge": -0.75, "hydrogen_bonds_accepted": 0}]}], "barrier": {"at_25_C_kJ_per_mol": {"ωB97M-V": 32.1, "PBE0-D3(BJ)": 24.1, "r²SCAN-D4": 19.3, "LC-ωPBE-D3(BJ)": 26.5, "ωB97M-V in C-PCM": 26.2}, "range_over_the_methods_kJ_per_mol": 12.8, "that_range_as_percent_of_ωB97M-V's_barrier": 40, "by_ωB97M-V_it_runs": "from the separate reactants to saddle 3", "its_parts_by_ωB97M-V_kJ_per_mol": {"energy_in_a_vacuum": -125.6, "the_continuum": 100.2, "zero_point_energy": -2.5, "thermal_enthalpy": -4.3, "minus_T_times_entropy": 64.4}, "the_same_rise_by_the_structures'_B3LYP-D4_kJ_per_mol": 23.7}, "rates": [{"celsius": 25, "barrier_by_ωB97M-V_kJ_per_mol": 32.1, "log10_of_the_rate_per_second_with_1_mol_per_L_of_etchant": {"ωB97M-V": 7.2, "PBE0-D3(BJ)": 8.6, "r²SCAN-D4": 9.4, "LC-ωPBE-D3(BJ)": 8.1, "ωB97M-V in C-PCM": 8.2}, "log10_of_the_dilute_rate_constant_from_the_separate_reactants_by_ωB97M-V_L_per_mol_s": 7.2}, {"celsius": 80, "barrier_by_ωB97M-V_kJ_per_mol": 44.1, "log10_of_the_rate_per_second_with_1_mol_per_L_of_etchant": {"ωB97M-V": 6.3, "PBE0-D3(BJ)": 7.6, "r²SCAN-D4": 8.3, "LC-ωPBE-D3(BJ)": 7.2, "ωB97M-V in C-PCM": 7.2}}, {"celsius": 160, "barrier_by_ωB97M-V_kJ_per_mol": 61.7, "log10_of_the_rate_per_second_with_1_mol_per_L_of_etchant": {"ωB97M-V": 5.5, "PBE0-D3(BJ)": 6.5, "r²SCAN-D4": 7.2, "LC-ωPBE-D3(BJ)": 6.2, "ωB97M-V in C-PCM": 6.2}}], "another_path": {"mechanism": "associative: the centre takes a new group, and the bond breaks afterwards", "points": ["the reactants' complex", "saddle 1", "intermediate 1", {"point": "saddle 4", "what": "Between the two ends of its descents, B6–O5 breaks, H23 moves from O14 to O5 and H26 moves from O7 to O13.", "unstable_mode_per_cm": "717i", "that_mode_mostly_changes": ["O14–H23", "O5–H23"], "free_energy_at_25_C_kJ_per_mol": {"ωB97M-V": 33.5, "PBE0-D3(BJ)": 28.7, "r²SCAN-D4": 22.8, "LC-ωPBE-D3(BJ)": 30.3, "ωB97M-V in C-PCM": 28.1}, "energy_without_thermal_terms_by_ωB97M-V_kJ_per_mol": -25.5, "centre": "B6", "centre's_charge": 0.88, "centre's_neighbours": [{"atoms": "B6–O5", "group": "O(Si), which leaves", "length_ang": 1.606, "bond_order": 0.55, "charge": -0.85, "hydrogen_bonds_accepted": 1}, {"atoms": "B6–O7", "group": "OH", "length_ang": 1.473, "bond_order": 0.77, "charge": -0.76, "hydrogen_bonds_accepted": 1, "angle_from_the_leaving_atom": 106}, {"atoms": "B6–O8", "group": "OH", "length_ang": 1.448, "bond_order": 0.83, "charge": -0.78, "hydrogen_bonds_accepted": 1, "angle_from_the_leaving_atom": 106}, {"atoms": "B6–O9", "group": "OH", "length_ang": 1.43, "bond_order": 0.88, "charge": -0.81, "hydrogen_bonds_accepted": 0, "angle_from_the_leaving_atom": 107}], "other_changing_bonds": [{"atoms": "O5–H23", "length_ang": 1.207, "bond_order": 0.4}, {"atoms": "O7–H26", "length_ang": 1.525, "bond_order": 0.18}, {"atoms": "O13–H26", "length_ang": 1.035, "bond_order": 0.64}, {"atoms": "O14–H23", "length_ang": 1.203, "bond_order": 0.42}]}, "the products' complex"], "barrier_at_25_C_kJ_per_mol": {"ωB97M-V": 33.5, "PBE0-D3(BJ)": 29.2, "r²SCAN-D4": 23.6, "LC-ωPBE-D3(BJ)": 30.3, "ωB97M-V in C-PCM": 28.1}}, "net_reaction": {"about": "That bond's reaction with the neutral reagent, between separate molecules in the continuum with no explicit water, each at 1 mol/L but for water, which is pure. Against eight measured equilibria, ωB97M-V's net reactions are 28 kJ/mol (109%) too favourable for the four in which HF replaces a borate's OH, and 6 (47%) off on average for the rest.", "smiles": "O + OB(O)O[Si](O)(O)O >> OB(O)O + O[Si](O)(O)O", "free_energy_at_25_C_kJ_per_mol": {"ωB97M-V": -10.5, "PBE0-D3(BJ)": -11.5, "r²SCAN-D4": -11.2, "LC-ωPBE-D3(BJ)": -10.7, "CCSD(T)": -9.6, "ωB97M-V in C-PCM": -9.5}, "energy_without_thermal_terms_by_ωB97M-V_kJ_per_mol": 4.2}, "other_saddles_or_held_points": {"about": "These are the structures' own B3LYP-D4 energies, with no thermal terms, above the reactants' complex. None is on the paths above.", "list": [{"between": ["the products' complex", "an adduct"], "is_a_saddle": true, "energy_kJ_per_mol": 43.6, "changing_bonds_ang": ["O–B 1.89"]}, {"between": ["intermediate 2", "an adduct"], "is_a_saddle": true, "energy_kJ_per_mol": 45.0, "changing_bonds_ang": ["O–H 1.19", "O–H 1.22"]}]}, "starts_in_the_search": 9995, "series": ["B–OSi(OH)₃, with OH or F on the centre, in which what changes is the number of F groups on the centre", "B(OH)₂ bound to a bridge, in which what changes is the group that leaves", "B(OH)₂–OSi(OH)₃ with each etchant"], "structures_ang": {"the separate cluster": ["O 2.422 1.452 0.560", "B 1.533 0.458 0.258", "O 1.956 -0.838 0.142", "O 0.203 0.745 0.060", "Si -1.135 -0.137 -0.262", "O -1.400 -1.011 1.094", "O -0.992 -1.056 -1.603", "O -2.360 0.864 -0.652", "H 2.009 2.328 0.617", "H 2.907 -0.954 0.293", "H -2.158 -1.614 1.121", "H -0.351 -1.783 -1.606", "H -2.633 1.546 -0.021"], "the reactants' complex": ["O -0.759 -0.252 3.289", "Si -0.506 0.438 1.839", "O 0.588 1.636 1.962", "O -1.977 0.916 1.342", "O 0.057 -0.650 0.717", "B 1.295 -1.191 0.415", "O 2.221 -1.305 1.430", "O 1.591 -1.613 -0.837", "O 2.150 2.019 -0.158", "O -0.289 -0.975 -2.594", "P -1.708 -1.473 -2.388", "O -1.860 -1.894 -0.843", "O -2.735 -0.262 -2.593", "O -2.188 -2.605 -3.231", "O 0.403 1.566 -2.191", "O 1.527 -1.431 4.139", "O -2.056 1.911 -1.162", "H 0.026 -0.687 3.714", "H 1.193 1.802 1.183", "H -2.046 1.329 0.444", "H 3.066 -1.682 1.138", "H 0.880 -1.411 -1.509", "H 1.579 1.819 -0.942", "H 2.876 1.378 -0.197", "H -1.231 -1.422 -0.248", "H -2.534 0.558 -2.062", "H 0.174 0.616 -2.396", "H 0.602 1.984 -3.042", "H 1.397 -2.347 4.431", "H 1.892 -1.502 3.230", "H -1.136 1.976 -1.531", "H -2.493 2.756 -1.347"], "saddle 1": ["O -4.440 0.809 1.497", "Si -2.856 0.534 1.190", "O -2.079 0.932 2.566", "O -2.649 -1.047 0.816", "O -2.406 1.455 -0.072", "B -1.346 2.089 -0.711", "O -0.262 2.511 0.096", "O -1.614 2.898 -1.816", "O -0.565 0.520 -1.609", "O -0.001 -1.201 0.373", "P 0.890 -0.643 1.477", "O 2.168 -1.543 1.681", "O 1.516 0.737 0.944", "O 0.215 -0.438 2.801", "O 2.972 0.416 -1.456", "O 0.808 -3.111 -1.384", "O 3.285 -2.193 -0.579", "H -5.055 0.846 0.750", "H -1.224 0.449 2.737", "H -1.702 -1.276 0.630", "H 0.287 3.167 -0.357", "H -2.438 2.650 -2.257", "H 0.267 0.767 -2.045", "H -0.308 -0.159 -0.929", "H 2.643 -1.814 0.819", "H 0.824 1.410 0.665", "H 3.756 0.986 -1.466", "H 2.507 0.634 -0.619", "H 0.451 -2.466 -0.723", "H 0.563 -3.984 -1.043", "H 3.294 -1.299 -0.998", "H 2.499 -2.638 -0.977"], "intermediate 1": ["O -4.395 0.770 0.180", "Si -2.781 0.506 0.327", "O -2.280 1.354 1.634", "O -2.543 -1.101 0.519", "O -2.011 1.083 -0.980", "B -0.636 1.471 -1.216", "O 0.074 1.872 0.001", "O -0.479 2.471 -2.234", "O 0.087 0.166 -1.746", "O 0.064 -1.568 0.138", "P 1.051 -1.339 1.278", "O 2.328 -2.264 1.089", "O 1.645 0.132 1.137", "O 0.521 -1.592 2.658", "O -1.351 0.003 3.724", "O 2.688 0.509 -2.201", "O 3.456 -2.013 -1.281", "H -4.850 0.403 -0.592", "H -1.970 0.847 2.438", "H -1.595 -1.387 0.424", "H -0.562 2.054 0.716", "H -0.989 2.252 -3.026", "H 1.046 0.334 -1.970", "H 0.089 -0.577 -1.042", "H 2.758 -2.186 0.181", "H 1.032 0.807 0.692", "H -2.024 -0.581 4.107", "H -0.664 -0.608 3.340", "H 2.955 0.742 -3.105", "H 3.044 1.218 -1.640", "H 3.210 -1.129 -1.640", "H 3.084 -2.651 -1.910"], "saddle 2": ["O -4.253 0.905 -0.969", "Si -2.765 0.553 -0.375", "O -2.515 1.244 1.091", "O -2.653 -1.081 -0.262", "O -1.724 1.203 -1.422", "B -0.300 1.490 -1.359", "O 0.125 1.752 0.086", "O -0.037 2.632 -2.199", "O 0.531 0.307 -1.738", "O 0.097 -1.637 -0.099", "P 0.823 -1.423 1.304", "O 2.121 -2.318 1.302", "O 1.263 0.050 1.362", "O -0.071 -1.898 2.400", "O -2.109 -0.323 3.202", "O 3.222 0.703 -1.431", "O 3.943 -1.708 -0.439", "H -5.030 0.603 -0.477", "H -2.399 0.652 1.888", "H -1.748 -1.436 -0.127", "H -0.654 1.978 0.629", "H 0.909 2.831 -2.231", "H 0.394 0.080 -2.670", "H 3.327 1.364 -0.730", "H 2.825 -2.077 0.606", "H 0.700 0.872 0.718", "H -2.863 -0.907 3.377", "H -1.371 -0.928 2.926", "H 0.322 -0.937 -0.808", "H 2.244 0.601 -1.540", "H 3.710 -0.821 -0.826", "H 3.935 -2.325 -1.187"], "intermediate 2": ["O -4.253 0.892 -1.024", "Si -2.786 0.564 -0.356", "O -2.711 1.191 1.153", "O -2.628 -1.073 -0.297", "O -1.725 1.263 -1.344", "B -0.291 1.515 -1.347", "O 0.241 1.795 0.019", "O -0.053 2.603 -2.277", "O 0.488 0.283 -1.741", "O 0.119 -1.604 -0.105", "P 0.810 -1.473 1.309", "O 2.127 -2.325 1.304", "O 1.249 0.018 1.463", "O -0.089 -1.979 2.381", "O -2.122 -0.401 3.223", "O 3.184 0.668 -1.486", "O 3.957 -1.665 -0.378", "H -5.042 0.681 -0.503", "H -2.503 0.584 1.916", "H -1.717 -1.413 -0.168", "H -0.357 2.366 0.521", "H 0.889 2.820 -2.315", "H 0.289 0.027 -2.654", "H 3.293 1.379 -0.837", "H 2.841 -2.060 0.618", "H 0.787 0.748 0.865", "H -2.862 -0.988 3.441", "H -1.391 -1.005 2.930", "H 0.330 -0.869 -0.813", "H 2.205 0.565 -1.588", "H 3.697 -0.803 -0.807", "H 4.022 -2.304 -1.104"], "saddle 3": ["O 1.672 0.047 -2.305", "Si 0.103 0.462 -2.533", "O -0.451 -0.242 -3.893", "O -0.065 2.075 -2.639", "O -0.811 -0.105 -1.264", "B -1.290 -1.624 -1.051", "O -2.405 -1.605 -0.163", "O -0.131 -2.339 -0.491", "O -1.637 -2.158 -2.353", "O 1.669 0.893 2.647", "P 1.338 0.418 1.191", "O 1.355 -1.158 1.258", "O 2.358 0.960 0.232", "O -0.110 0.853 0.840", "O -1.935 -0.356 2.475", "O 0.009 -0.051 4.408", "O 1.700 3.321 -1.029", "H 2.074 0.338 -1.452", "H -0.939 -1.069 -3.668", "H 0.576 2.619 -2.105", "H -2.202 -1.276 0.731", "H 0.469 -2.650 -1.184", "H -0.512 0.399 -0.202", "H -2.586 -2.060 -2.518", "H 0.766 -1.633 0.565", "H 2.021 2.538 -0.516", "H -2.734 0.165 2.649", "H -1.366 0.216 1.907", "H -0.770 -0.250 3.831", "H 0.301 -0.910 4.750", "H 2.483 3.662 -1.487", "H 1.050 0.523 3.369"], "the products' complex": ["O 0.009 1.502 -3.978", "Si -0.617 1.520 -2.467", "O -1.385 2.952 -2.381", "O 0.602 1.407 -1.374", "O -1.636 0.248 -2.292", "B 2.689 -1.117 -0.025", "O 2.209 -0.595 1.151", "O 2.306 -0.726 -1.276", "O 3.632 -2.113 0.113", "O -2.451 1.391 1.582", "P -1.344 0.393 1.456", "O -1.271 -0.453 2.803", "O 0.031 0.946 1.126", "O -1.769 -0.654 0.315", "O -0.449 -2.911 0.301", "O 0.715 -2.240 2.714", "O -2.405 3.587 0.012", "H 0.427 0.687 -4.292", "H -1.771 3.210 -1.497", "H 0.358 1.311 -0.403", "H 1.451 -1.726 2.304", "H 1.680 0.036 -1.317", "H -1.750 -0.115 -1.384", "H 3.963 -2.434 -0.739", "H -0.526 -1.120 2.842", "H 1.427 0.017 1.080", "H -1.230 -1.511 0.281", "H 0.250 -2.938 -0.370", "H 1.080 -2.699 3.485", "H 0.020 -2.872 1.165", "H -1.838 4.230 0.464", "H -2.408 2.786 0.602"], "saddle 4": ["O 0.694 1.266 -3.591", "Si -0.027 1.353 -2.130", "O -1.614 1.572 -2.387", "O 0.619 2.588 -1.261", "O 0.205 -0.062 -1.298", "B 1.641 -0.723 -1.018", "O 2.009 -0.309 0.347", "O 2.548 -0.165 -1.999", "O 1.500 -2.134 -1.201", "O -2.028 1.684 1.994", "P -0.972 0.670 1.730", "O -0.709 -0.180 3.039", "O 0.393 1.390 1.358", "O -1.280 -0.320 0.579", "O 1.118 -2.016 2.456", "O -0.581 -2.991 0.603", "O -3.001 2.702 -0.384", "H 1.556 0.810 -3.518", "H -2.152 1.990 -1.658", "H 0.563 2.488 -0.291", "H 1.897 -1.029 0.999", "H 3.146 0.477 -1.594", "H -0.567 -0.233 -0.386", "H 0.791 -2.511 -0.648", "H -0.007 -0.891 2.921", "H 1.112 0.745 0.986", "H 0.561 -2.605 1.890", "H 1.533 -2.581 3.125", "H -1.055 -2.130 0.635", "H -1.257 -3.683 0.643", "H -2.695 2.349 0.488", "H -3.943 2.479 -0.429"]}, "run_times": ["search by a learned potential (OrbMol-v2) plus a model of solvation (32 atoms): 1,147 s on 32 vCPUs (Intel Xeon).", "convergence of saddles, with the descents to their ends, by B3LYP-D4 in C-PCM water, in PySCF, 6 runs (32 atoms): 939 to 1,469 s each on 16 vCPUs (AMD EPYC, Intel Xeon).", "relaxation of the lowest candidates by B3LYP-D4 in C-PCM water, in PySCF, 4 runs (32 atoms): 597 to 787 s each on 16 vCPUs (AMD EPYC, Intel Xeon).", "vibrations by B3LYP-D4 in C-PCM water, in PySCF, 8 runs (32 atoms): 1,027 to 1,484 s each on 32 vCPUs (AMD EPYC, Intel Xeon).", "def2-TZVPD single points in PySCF, in four functionals in SMD water, and in ωB97M-V also in C-PCM and a vacuum, 12 runs (32 atoms): 950 to 1,772 s each on 8 vCPUs (AMD EPYC, Intel Xeon).", "search by a learned potential (OrbMol-v2) plus a model of solvation, 2 runs (13 to 19 atoms): 172 to 856 s each on 16 vCPUs (AMD EPYC).", "relaxation of the lowest candidates by B3LYP-D4 in C-PCM water, in PySCF, 4 runs (3 to 13 atoms): 17 to 233 s each on 4 vCPUs (AMD EPYC).", "vibrations by B3LYP-D4 in C-PCM water, in PySCF, 2 runs (13 to 19 atoms): 165 to 264 s each on 16 vCPUs (AMD EPYC).", "relaxation of the lowest candidates by B3LYP-D4 in C-PCM water, in PySCF (19 atoms): 188 s on 8 vCPUs (AMD EPYC).", "search by a learned potential (OrbMol-v2) plus a model of solvation, 3 runs (3 to 9 atoms): 10 to 208 s each on 4 vCPUs (AMD EPYC).", "vibrations by B3LYP-D4 in C-PCM water, in PySCF, 3 runs (3 to 9 atoms): 7 to 62 s each on 4 vCPUs (AMD EPYC).", "def2-TZVPD single points in PySCF, in four functionals in SMD water, and in ωB97M-V also in C-PCM and a vacuum, 5 runs (3 to 19 atoms): 18 to 377 s each on 4 vCPUs (AMD EPYC, Intel Xeon)."]}